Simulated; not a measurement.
{"formula": "AgSc2PuO8", "space_group": "C2/m", "property": "refractive index and optical absorption", "method": {"name": "r²SCAN by independent particles, moved to HSE06's gap, without excitons, local fields, phonons or spin–orbit coupling", "program": "dft", "known_error": "We have no test on magnets, and in our tests on 54 other crystals with direct gaps over 1.2 eV, it missed the refractive index measured below the gap by 3% on average."}, "notes": ["Spin–orbit coupling, which is left out, splits a partly filled f shell, and may change the gap and this spectrum markedly.", "The onsets share the error of HSE06's gap. We have no test on such magnets, and in our tests on four magnetic dioxides of actinides HSE06 missed the measured gap by 0.3 eV on average.", "The remaining notes are on the crystal's structure and ground state.", "A partly filled 5f shell has several states in r²SCAN, and a calculation can end in one that is up to 0.1 eV per atom above the lowest, with another gap and another ranking of the magnetic orders.", "r²SCAN puts the filled 5f levels of plutonium too high and the empty ones too low, so the real gap may be much wider than r²SCAN's, as it was by 1.5 to 2 eV in our tests of three dioxides.", "r²SCAN can choose the wrong magnetic order, or give one to a crystal that really has none."], "caution": "Some of these results are doubtful; see the notes after them.", "values": {"refractive_index_at_long_wavelengths": 2.42, "electronic_permittivity": 5.85, "refractive_index_at_589_nm": 2.63, "refractive_index_at_589_nm_by_polarisation": {"at 27° from a": 2.26, "at 33° from c": 2.69, "along b": 2.9}, "birefringence_at_long_wavelengths": 0.473, "birefringence_at_589_nm": 0.643, "abbe_number": null, "onset_of_direct_absorption_at_1_per_μm_eV": 2.7, "onset_above_band_gap_eV": 0.66, "onset_of_direct_absorption_at_10_per_μm_eV": 3.05, "direct_absorption_at_589_nm_per_μm": 0, "efficiency_of_an_ideal_solar_cell_0.5_μm_thick_by_direct_absorption_percent": 8.6}, "structure": {"cell": {"a": 7.04, "b": 6.59, "c": 6.639, "beta": 96.28}, "sites": [["Ag", "2a", 0, 0, 0], ["Sc", "4i", 0.4739, 0, 0.234], ["Pu", "2c", 0, 0, 0.5], ["O", "4g", 0, 0.3049, 0], ["O", "4h", 0, 0.3001, 0.5], ["O", "4i", 0.1824, 0, 0.2508], ["O", "4i", 0.2122, 0, 0.6888]], "relaxed_in": "r²SCAN", "starting_structure": "a calculated one from the Alexandria database"}, "ground_state": {"method": "r²SCAN", "program": "dft", "energy_above_hull_meV_per_atom": 90, "magnetic_order": "antiferromagnetic"}, "notes_on_the_results": {"notes": ["Every transition is moved up by 1.17 eV, which makes the least direct gap 2.21 eV, as in HSE06. The band gap in HSE06 is 2.04 eV, and without phonons nothing is absorbed between the two.", "The transition across r²SCAN's least direct gap is forbidden or nearly so: its Kane energy 2|p|²/m is under 0.01 eV. The first transition at that point whose mean Kane energy is 1 eV or more lies 0.87 eV higher.", "Direct absorption that is under 1 per μm, but can still matter in a thick piece, begins at the least direct gap of 2.21 eV.", "Some polarisation reaches 1 per μm at 2.47 eV, and at 2.85 eV all of them do, a spread of 0.39 eV. The first polarisation lies along b and the last at 16° from c, 90° apart.", "Up to 9 eV, the mean ε₂, smoothed by 0.1 eV, has peaks of 6.3 at 4.0 eV, 4.4 at 5.7 eV and 5.0 at 7.3 eV.", "The mean index rises by 0.2417 from 656 to 486 nm, for an Abbe number of 6.7, which doesn't count, since the crystal absorbs at or near those wavelengths.", "Sunlight (AM1.5G) offers 13.6 mA/cm² above the band gap of 2.04 eV, of which a film 500 nm thick on a mirror, with no reflection at its front, absorbs 5.5 by direct transitions. With only the radiative loss of a perfect absorber with that gap, a film's efficiency would be 8.6%. That is as uncertain as the absorption near the edge.", "The shift exceeds the gap that it corrects, so the strength of the absorption near the edge is uncertain. Where that absorption is strong, the index is uncertain too, even at long wavelengths. In a magnet one shift for all transitions is crude, and those within an ion's own shell, which colour many such crystals, are missing. With Pu, spin–orbit coupling could lower the edge by anything from almost nothing to about 1.2 eV, and no value from this spectrum is corrected for that. If p, d or f levels of Pu form a band edge, spin–orbit coupling mixes them, which can brighten a weak or forbidden transition, though not one that parity forbids, and can shrink the spread between polarisations. r²SCAN misplaces the f levels of Pu, so the transitions from or to them are unreliable.", "The remaining notes are on the crystal's structure and ground state.", "The ground state's moments on plutonium are the spins alone, without the orbital moments that spin–orbit coupling brings. The real moments on plutonium, and their order, may be quite different, or they may vanish."]}, "run_times": {"this_property": ["HSE06 single point with band energies, 2 runs (24 atoms, 30 k-points, bands at 7 k-points, spin-polarised): 9.6 to 21 min each on 16 vCPUs (Intel Xeon).", "PBEsol+U single point, 2 runs (24 atoms, 12 k-points, spin-polarised): 17 to 21 s each on 4 vCPUs (Intel Xeon).", "PBEsol+U search for the lowest filling of the orbitals (24 atoms, 12 k-points, spin-polarised, light settings): 42 s on 4 vCPUs (Intel Xeon).", "r²SCAN single point with independent-particle optics, 2 runs (24 atoms, 128 k-points, spin-polarised): 28 s (1 k-point for the optics, 75 empty bands) and 24 min (112 empty bands, k·p interpolation between the k-points) on 16 vCPUs (AMD EPYC).", "Together these used 15 vCPU-hours."]}}